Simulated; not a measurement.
{"formula": "Ca6Al7O16", "space_group": "I-43d", "property": "surface energy and work function", "of": {"face": "(1 1 0)", "terminations": ["O, with Ca2Al at 0.38 Å beneath it as cut", "O, with CaAlO at 0.45 Å beneath it as cut"]}, "method": {"name": "r²SCAN on a slab", "program": "dft", "known_error": "In our r²SCAN tests, work functions were 0.2 eV too low on average and up to 0.7 (37 faces of 16 crystals), and five elements' mean surface energies within 21% of measurement; compounds' are untested."}, "notes": ["The surface stress is rough: in our test on one face of a metal, it went from 0.8 to 1.9 N/m with the mesh and the thickness.", "The cut parts a slightly buckled plane of atoms, and a face that ends in the whole plane can have very different values.", "The cut breaks 9.8 Ca–O (2.37 to 2.49 Å) and 3.9 Al–O (1.74 to 1.78 Å) bonds per nm², for the two new faces together.", "The slab's two sides differ, so its energy and stress are their means, and any pair of numbers is in the order of the terminations.", "The slab is bare and stoichiometric. A learned potential (PET-OMat) chose its cut and starting positions, from which r²SCAN relaxed it, with its middle held. A reconstruction may have been missed, and no other thickness was tried."], "values": {"mean_surface_energy_J_per_m2": 1.24, "work_function_eV": [3.21, 2.79], "mean_tensile_surface_stress_averaged_over_directions_N_per_m": 0.6, "outer_atoms_move_out_from_slab_middle_A": [{"O": -0.13}, {"O": -0.07}]}, "measured": ["Measured on Ca24Al28O64 (C12A7 electride, I-43d): work function 2.4 eV.", "Measured on Ca24Al28O64 (I-43d): work function 2.4 eV (crystalline C12A7 electride)."], "structure": {"cell": {"a": 11.996}, "sites": [["Ca", "24d", 0.1119, 0, 0.25], ["Al", "12a", 0.375, 0, 0.25], ["Al", "16c", 0.233, 0.233, 0.233], ["O", "16c", 0.0661, 0.0661, 0.0661], ["O", "48e", 0.0353, 0.0558, 0.65]], "relaxed_in": "r²SCAN", "starting_structure": "a calculated one from the Materials Project", "slab": {"atoms": 116, "thickness_A": 17.0, "surface_cell": {"a": 10.39, "b": 10.39, "gamma": 109.5}}}, "ground_state": {"method": "r²SCAN", "program": "dft", "energy_above_hull_meV_per_atom": 0, "magnetic_order": "none"}, "notes_on_the_results": {"notes": ["Another cut of this face gives 1.25 J/m², as the mean of its two sides.", "The remaining notes are on the crystal's structure and ground state.", "The ground state's Fermi level lies about 0.9 eV above a gap of about 4.0 eV, with 2 electrons between them for every 58 atoms."]}, "run_times": {"this_property": ["The learned potential PET-OMat, first guess at the structure, which DFT may not use (58 atoms): 12 s on 4 vCPUs (AMD EPYC).", "The learned potential PET-OMat, screening and relaxations of candidate slabs, 6 runs: from 10 s (at most 112 atoms) to 10 min (at most 200 atoms, 5 faces) on 16 vCPUs, summing to 19 min.", "r²SCAN relaxation in a fixed cell, 4 runs (cell with vacuum): from 3.0 min (116 atoms, 16 k-points, 6 steps) to 9.9 min (174 atoms, 12 k-points, 8 steps) on 16 vCPUs (AMD EPYC), summing to 24 min.", "r²SCAN single point, 7 runs: from 2.8 min (58 atoms, 288 k-points) to 11 min (174 atoms, 24 k-points, cell with vacuum) on 16 vCPUs (AMD EPYC), summing to 38 min.", "Together these used 22 vCPU-hours.", "These runs were for 4 cuts of its faces together."]}}